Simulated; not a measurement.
{"series": "SiH3Cl* → SiH3* + Cl* on Mo₃Si(110)", "what_changes": "the layer that covers the face", "about": "These values are gathered from the members' own records, and the series may have further members that aren't given here. A pair of members is compared in the methods that have both. The methods disagree on it if two put it in opposite orders, each by more than any stated margin, and it's otherwise too close to tell if one is within that margin. Signs are counted likewise. A percentage is null where the mean size is within the margin. Agreement between methods doesn't show that they're right.", "quantities": [{"quantity": "the top above the free molecule, in eV", "methods_and_checks": ["Plane-wave PAW DFT. rev-vdW-DF2 made the structures and vibrations, from starts that learned potentials proposed, and r²SCAN+rVV10, optB88-vdW and RPBE are single points on those structures. optB88-vdW is close kin to rev-vdW-DF2, so their agreement shows little. RPBE has no dispersion, so it binds large fragments too weakly, to the slab and to each other. A star marks what is adsorbed. Energies are electronic, with no zero-point energy unless they say so. PET-MAD ran with D3 dispersion. A covered cell keeps its whole layer, and no barrier to getting through that is counted. Against 15 barriers of small molecules on Ru, Rh, Ir and NiAl, derived from measurements (three are those of functionals that match molecular beams, one of them RPBE), the mean absolute error was 0.41 eV (46% of the mean size) in rev-vdW-DF2, 0.50 (55%) in r²SCAN+rVV10, 0.35 (39%) in optB88-vdW and 0.16 (18%) in RPBE. On average rev-vdW-DF2 put the 7 from the gas 0.56 eV (77%) too low, the 5 splittings on the surface 0.29 eV (31%) too low and the 3 recombinations 0.28 eV (22%) too high. In rev-vdW-DF2, 29 differences between them of over 0.2 eV (0.87 on average) were 58% off, and 86% had the right sign. So rev-vdW-DF2 missed our pass mark (0.2 eV and 25%, with differences under 50% off and 85% right in sign). RPBE met it. Trends between faces are barely tested. No measured case had a halogen, a precursor or a large ligand, or was on Mo or a silicide. That check is of clean faces. Among spectators only two values were checked, water's binding among O on Ru and CO's barrier to burning among O on Rh (with 0.44 of a layer, against the measured 0.5), and the mean absolute error was 0.18 eV (20% of the mean size) in rev-vdW-DF2, 0.33 (37%) in r²SCAN+rVV10, 0.18 (21%) in optB88-vdW and 0.27 (30%) in RPBE. These are too few for a pass."], "members": [{"member": "none", "rev-vdW-DF2": -1.36, "r²SCAN+rVV10": -1.46, "optB88-vdW": -1.19, "RPBE": -0.61}, {"member": "CO*, 4 in the cell, or 3.0 a nm²", "rev-vdW-DF2": -1.29, "r²SCAN+rVV10": -1.4, "optB88-vdW": -1.14, "RPBE": -0.46}, {"member": "N(CH3)2*, 5 in the cell, or 3.7 a nm²", "note": "Its own record lists doubts. ", "rev-vdW-DF2": -0.83, "r²SCAN+rVV10": -1.01, "optB88-vdW": -0.74, "RPBE": 0.36}, {"member": "PF3*, 5 in the cell, or 3.7 a nm²", "note": "Its own record lists doubts. ", "rev-vdW-DF2": -0.5, "r²SCAN+rVV10": -0.64, "optB88-vdW": -0.38, "RPBE": 0.74}, {"member": "I*, 8 in the cell, or 5.9 a nm²", "note": "Its own record lists doubts.", "rev-vdW-DF2": 1.08, "r²SCAN+rVV10": 1.21, "optB88-vdW": 1.19, "RPBE": 2.42}, {"member": "Br*, 10 in the cell, or 7.4 a nm²", "note": "Its own record lists doubts. ", "rev-vdW-DF2": 0.96, "r²SCAN+rVV10": 0.98, "optB88-vdW": 1.1, "RPBE": 2.4}, {"member": "Cl*, 12 in the cell, or 8.9 a nm²", "note": "The Si–Cl distance is already 2.79 Å in the minimum before this saddle, which is past what counts as a bond. Its own record lists doubts. ", "rev-vdW-DF2": 2.42, "r²SCAN+rVV10": 2.49, "optB88-vdW": 2.62, "RPBE": 4.18}, {"member": "Si*, 12 in the cell, or 8.9 a nm²", "rev-vdW-DF2": 0.08, "r²SCAN+rVV10": 0.06, "optB88-vdW": 0.07, "RPBE": 0.79}, {"member": "O*, 23 in the cell, or 17.0 a nm²", "note": "Its own record lists doubts. ", "r²SCAN+rVV10": 0.88, "optB88-vdW": 0.83, "RPBE": 1.7}]}]}